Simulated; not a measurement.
{"formula": "CsGaSiO4", "space_group": "P6_3", "property": "orbital make-up of the electronic states", "method": {"name": "r²SCAN, with Löwdin's projections of the states", "program": "our DFT code", "known_error": "In our tests on 61 crystals, our DFT code and VASP agreed within 0.05 eV on a centre and 1 point on a share nine times in ten, but another choice of orbitals often changes a share by 10 to 60% of itself, and typically moves a centre by 0.1 eV, or by 0.3 for an early metal's d and 0.7 for a metal's p."}, "notes": ["Our DFT code projects the states on free atoms' orbitals, made orthogonal by Löwdin's method, and our own script averages over energy, so counts and shares are approximate.", "A shell's centre is the mean energy of the middle 80% of its filled states, over all its element's atoms, and its marks are the means around their 10% and 90% points. Its count includes its share of the bonds, so a formally empty shell has one too.", "What a shell has below the lowest energy that is counted, as in the 2s bands of N, O and F, is left out, so its count can be short.", "Energies are from the valence-band top, and states are counted down to −12 eV, or −17 for Cs 5p and Ga 4s. A shell may have gaps between its marks, so its centre is a mean and needn't be a level. Weight in a distant band can pull a mark far out, and the centre too.", "The shares of the highest filled and the lowest empty state are means over any states that are degenerate with them. Those within 0.3 eV can differ, since a flatter band nearby can outweigh that state.", "The empty d shell of Cs isn't projected on, so the other atoms' shares take in part of that weight.", "These states are calculated without spin–orbit coupling, which would split Cs 5p.", "The remaining notes are on the crystal's structure and ground state.", "The gap in r²SCAN is typically 20 to 30% too narrow, by our tests."], "caution": "Some of these results are doubtful; see the notes after them.", "structure": {"cell": {"a": 5.446, "c": 9.009}, "sites": [["Cs", "2a", 0, 0, 0], ["Ga", "2b", "1/3", "2/3", 0.1908], ["Si", "2b", "1/3", "2/3", 0.8078], ["O", "2b", "1/3", "2/3", 0.9878], ["O", "6c", 0.0224, 0.5977, 0.7497]], "relaxed_in": "r²SCAN", "starting_structure": "a calculated one, made by putting other elements into a structure from the Materials Project or the Crystallography Open Database and relaxing it with the learned potential PET-OMat"}, "values": {"filled_shells": {"Cs 5p": {"electrons_per_atom": 5.9, "centre_eV": -5.94, "lower_mark_eV": -6.2, "upper_mark_eV": -4.5}, "Ga 4s": {"electrons_per_atom": 0.4, "centre_eV": -6.66, "lower_mark_eV": -7.7, "upper_mark_eV": -4.3}, "Ga 4p": {"electrons_per_atom": 0.8, "centre_eV": -4.02, "lower_mark_eV": -6.2, "upper_mark_eV": -1.5}, "Si 3p": {"electrons_per_atom": 0.9, "centre_eV": -3.74, "lower_mark_eV": -6.1, "upper_mark_eV": -1.6}, "O 2p": {"electrons_per_atom": 5.1, "centre_eV": -2.07, "lower_mark_eV": -5.6, "upper_mark_eV": -0.3}}, "shares_within_0.3_eV_of_the_valence_band_top_percent": {"O 2p": 97, "the rest": 2}, "shares_within_0.3_eV_of_the_conduction_band_bottom_percent": {"Ga 4s": 14, "O 2p": 5, "Ga 4p": 1, "the rest": 79}, "shares_of_the_highest_filled_state_percent": {"O 2p": 99, "the rest": 1}, "shares_of_the_lowest_empty_state_percent": {"Ga 4s": 13, "O 2p": 3, "the rest": 83}}, "ground_state": {"method": "r²SCAN", "program": "our DFT code", "energy_above_hull_meV_per_atom": 27, "magnetic_order": "none"}, "notes_on_the_results": {"notes": ["The highest energy at which Cs 5p holds most of the states is −5.59 eV, with no empty range between that and the next filled states.", "The rest of the states lies in shells that aren't named, such as most elements' outer s, or in no orbital, as between the atoms. At the conduction-band bottom it is so large that the named shells are a poor description. Most metals' empty p shells aren't projected on, so their neighbours' counts and shares take in part of that weight.", "The remaining notes are on the crystal's structure and ground state.", "The crystal lies 27 meV per atom above another structure of this formula, one built by analogy with a form of CsAlSiO₄, in space group Pna2_1."]}, "run_times": {"this_property": ["Our DFT code, r²SCAN single point with density of states (14 atoms, 108 k-points, 864-point k-mesh for the density of states): 33 s on 16 vCPUs (Intel Xeon)."]}}